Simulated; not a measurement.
{"formula": "Th3Si2", "space_group": "P4/mbm", "property": "electric field gradients and quadrupole couplings", "method": {"name": "r²SCAN", "program": "dft", "known_error": "In our tests on 74 crystals, 83 quadrupole couplings of various elements lay typically 10% from the measured ones, and within 25% four times in five, though small ones can be far off."}, "notes": ["The gradients are for atoms at rest. Vzz is the tensor's principal value of largest size. A coupling is the size of eQVzz/h, for the isotope's tabulated quadrupole moment Q (Stone, IAEA, INDC(NDS)-0833, 2021). A site's number counts its element's sites in the structure's order.", "Spin–orbit coupling is left out, which can move the gradients at and beside Th. In our tests it moved some heavy elements' by next to nothing, and Bi's in Bi₂Se₃ by over half.", "We haven't compared a gradient at Th1 and Th2 with measurement, so the known error doesn't cover it."], "caution": "Some of these results are doubtful; see the notes after them.", "structure": {"cell": {"a": 7.856, "c": 4.167}, "sites": [["Th", "2a", 0, 0, 0], ["Th", "4h", 0.1807, 0.6807, 0.5], ["Si", "4g", 0.3877, 0.8877, 0]], "relaxed_in": "r²SCAN", "starting_structure": "a calculated one from the Materials Project"}, "values": {"sites": {"Th1": {"Vzz_1e21_V_per_m2": 36.8, "asymmetry": 0.0, "Vzz_axis": "along c", "isotope": "229Th", "quadrupole_coupling_size_MHz": 2766, "highest_NQR_line_MHz": 830}, "Th2": {"Vzz_1e21_V_per_m2": 39.7, "asymmetry": 0.26, "Vzz_axis": "at right angles to c", "isotope": "229Th", "quadrupole_coupling_size_MHz": 2986, "highest_NQR_line_MHz": 884}, "Si": {"Vzz_1e21_V_per_m2": 2.03, "asymmetry": 0.13}}}, "ground_state": {"method": "r²SCAN", "program": "dft", "energy_above_hull_meV_per_atom": 0, "magnetic_order": "none"}, "notes_on_the_results": {"notes": ["At Si, a coarser mesh of k-points may change the gradient by up to a quarter, or by 0.04 × 10²¹ V/m² where it is small."]}, "run_times": {"this_property": ["r²SCAN single point with electric field gradients (10 atoms, 1,536 k-points): 13 s on 16 vCPUs (AMD EPYC).", "r²SCAN single point with electric field gradients (10 atoms, 704 k-points): 25 s on 4 vCPUs (AMD EPYC).", "Together these used 5.1 vCPU-minutes."]}}